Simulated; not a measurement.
{"formula": "Sb5O7I", "space_group": "P-62c", "property": "electric field gradients and quadrupole couplings", "method": {"name": "r²SCAN+rVV10", "program": "dft", "known_error": "In our tests on 74 crystals, 83 quadrupole couplings of various elements lay typically 10% from the measured ones, and within 25% four times in five, though small ones can be far off."}, "notes": ["The gradients are for atoms at rest. Vzz is the tensor's principal value of largest size. A coupling is the size of eQVzz/h, for the isotope's tabulated quadrupole moment Q (Stone, IAEA, INDC(NDS)-0833, 2021). A site's number counts its element's sites in the structure's order.", "Spin–orbit coupling is left out, which can move the gradients at and beside Sb and I. In our tests it moved some heavy elements' by next to nothing, and Bi's in Bi₂Se₃ by over half.", "The remaining notes are on the crystal's structure and ground state.", "A real form can lie above another if it is made at high pressure or temperature. DFT can also misrank two forms, as r²SCAN puts rutile above anatase, and hcp Co above bcc.", "The gap in r²SCAN+rVV10 is typically 20 to 30% too narrow, by our tests.", "With spin–orbit coupling a gap in r²SCAN+rVV10 is usually too narrow, so it needn't be nearer the real one than the gap without."], "caution": "The crystal's structure or ground state is in some doubt; see the notes after the results.", "structure": {"cell": {"a": 6.774, "c": 12.61}, "sites": [["Sb", "4f", "1/3", "2/3", 0.5488], ["Sb", "6h", 0.0373, 0.3565, 0.25], ["O", "2c", "1/3", "2/3", 0.25], ["O", "12i", 0.058, 0.5532, 0.6392], ["I", "2a", 0, 0, 0]], "relaxed_in": "r²SCAN+rVV10", "starting_structure": "a calculated one from the Materials Project"}, "values": {"sites": {"Sb1": {"Vzz_1e21_V_per_m2": -40.4, "asymmetry": 0.0, "isotope": "121Sb", "quadrupole_coupling_size_MHz": 530, "highest_NQR_line_MHz": 159}, "Sb2": {"Vzz_1e21_V_per_m2": -40.6, "asymmetry": 0.54, "isotope": "121Sb", "quadrupole_coupling_size_MHz": 533, "highest_NQR_line_MHz": 152}, "O1": {"Vzz_1e21_V_per_m2": -11.0, "asymmetry": 0.0, "isotope": "17O", "quadrupole_coupling_size_MHz": 6.83, "highest_NQR_line_MHz": 2.05}, "O2": {"Vzz_1e21_V_per_m2": 8.88, "asymmetry": 0.59, "isotope": "17O", "quadrupole_coupling_size_MHz": 5.5, "highest_NQR_line_MHz": 1.56}, "I": {"Vzz_1e21_V_per_m2": -2.05, "asymmetry": 0.0, "Vzz_axis": "along c", "isotope": "127I", "quadrupole_coupling_size_MHz": 34.1, "highest_NQR_line_MHz": 10.2}}}, "ground_state": {"method": "r²SCAN+rVV10", "program": "dft", "energy_above_hull_meV_per_atom": 11, "magnetic_order": "none"}, "notes_on_the_results": {"notes": ["By Löwdin's projections, I's p orbital along the axis of Vzz holds 1.85 electrons, and the two across it 1.85 each on average. These counts move charge from anions to cations, so they compare only between sites with like neighbours, and to about 0.03 electron. In our tests an imbalance of under 0.2 electron followed the gradient poorly.", "The remaining notes are on the crystal's structure and ground state.", "Another structure of this formula, a measured one (COD 2106366) in space group P2_1/c, lies 7 meV per atom below the crystal.", "The ground state's band edges weren't searched for again with spin–orbit coupling, so its gap with that may be too wide."]}, "run_times": {"this_property": ["r²SCAN+rVV10 single point with electric field gradients (26 atoms, 108 k-points): 11 s on 16 vCPUs (AMD EPYC).", "r²SCAN+rVV10 single point (26 atoms, 108 k-points): 41 s on 16 vCPUs (Intel Xeon).", "Together these used 14 vCPU-minutes."]}}